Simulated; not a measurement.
{"formula": "Cs2KPmCl6", "space_group": "P2_1/c", "property": "effective masses", "method": {"name": "r²SCAN+rVV10 without spin–orbit coupling or phonons, as the bare bands' conductivity masses, averaged over each edge's carriers at 300 K", "program": "Our DFT code and BoltzTraP2 26.3.1"}, "notes": ["A carrier's mass is the harmonic mean over directions.", "The distance to the next band is the least at one k-point, among the states within 0.1 eV of the edge.", "Real 4f levels, which are left out, can lie within the gap, and then take the place of a band edge.", "Spin–orbit coupling splits a degenerate valence top, and can make the holes' density-of-states mass lighter.", "Coordinates of k are in the reciprocal axes of the conventional cell.", "The remaining notes are on the crystal's structure and ground state.", "Pm is calculated as trivalent, with its 4f electrons held in the core, so their moment and levels are left out. Its PAW file is pslibrary's, regenerated with an added f projector that was set by agreement with VASP.", "The gap in r²SCAN+rVV10 is usually too narrow, but the 4f levels that are left out, above all Pr's and Tb's, can really lie inside a wide gap, and make the real one narrower still."], "caution": "Some of these results are doubtful; see the notes after them.", "structure": {"cell": {"a": 7.722, "b": 8.034, "c": 13.579, "beta": 124.34}, "sites": [["Cs", "4e", 0.2344, 0.0561, 0.7505], ["K", "2a", 0, 0, 0], ["Pm", "2d", 0.5, 0, 0.5], ["Cl", "4e", 0.1776, 0.1871, 0.4652], ["Cl", "4e", 0.2793, 0.7176, 0.4647], ["Cl", "4e", 0.3316, 0.013, 0.2631]], "relaxed_in": "r²SCAN+rVV10", "starting_structure": "a calculated one from the Alexandria database"}, "values": {"electron_mass_mₑ": 3.6, "electron_masses_by_direction_mₑ": {"at 6° from the normal to the ab plane": 2.6, "along b": 4.0, "at 6° from a": 5.1}, "electron_density_of_states_mass_mₑ": 3.7, "effective_density_of_conduction_states_at_300_K_per_cm3": 1.8e+20, "conduction_bottom_at": "Γ", "distance_to_the_next_conduction_band_eV": 0.0, "hole_mass_mₑ": 19, "hole_masses_by_direction_mₑ": {"along b": 15, "at 6° from the normal to the ab plane": 18, "at 6° from a": 28}, "hole_density_of_states_mass_mₑ": 19, "effective_density_of_valence_states_at_300_K_per_cm3": 2.1e+21, "valence_top_at": "zone-boundary point k = (0.5, 0.5, −0.5)", "distance_to_the_next_valence_band_eV": 0.0}, "ground_state": {"method": "r²SCAN+rVV10", "program": "our DFT code", "energy_above_hull_meV_per_atom": 10, "magnetic_order_without_4f_moments": "none"}, "notes_on_the_results": {"notes": ["Two bands meet at the valence top, to within 5 meV.", "A check of the slopes at some points suggests that the interpolation makes the holes about 10% too heavy.", "The remaining notes are on the crystal's structure and ground state.", "Learned potentials relaxed some other structures of this formula and put them higher, and DFT didn't calculate them, so one may still be lower."], "on_the_method": {"known_error": "We have no test on bands as narrow as its electrons' and holes', whose masses depend strongly on the functional, and whose real carriers often hop as small polarons."}}, "run_times": {"this_property": ["Our DFT code, r²SCAN+rVV10 single point with band energies, 5 runs (20 atoms, 18 k-points): from 17 s (bands at 28 k-points) to 83 s (bands at 320 k-points) on 16 vCPUs, summing to 3.5 min.", "Our DFT code, r²SCAN+rVV10 single point with band energies (20 atoms, 18 k-points, bands at 1 k-point): 23 s on 4 vCPUs (Intel Xeon).", "BoltzTraP2, band interpolation and Boltzmann transport (20 atoms, 25 bands, 416 irreducible k-points): 5 s on 4 vCPUs (AMD EPYC).", "Together these used 57 vCPU-minutes."]}}